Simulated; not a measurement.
{"formula": "K2Cr2HAsO10", "space_group": "P3_221", "property": "spin–orbit splittings at the band edges", "method": {"name": "r²SCAN with spin–orbit coupling", "program": "dft", "known_error": "In our tests on 11 semiconductors with no atom heavier than tellurium, r²SCAN's split-off energies were typically 5% under the measured ones (in Carrier and Wei, arXiv:cond-mat/0403409), while its gaps are usually too narrow, and its spin splittings have had only one test against measurement (Sakano et al., arXiv:1205.3005)."}, "notes": ["The bands, and so the gap, were made self-consistent with spin–orbit coupling, with no atom moved.", "The remaining notes are on the crystal's structure and ground state.", "In a chromate or an alkali metal's vanadate, the gap in r²SCAN can be too wide, as four were by 15 to 23% in our tests."], "caution": "The crystal's structure or ground state is in some doubt; see the notes after the results.", "structure": {"cell": {"a": 7.653, "c": 14.347}, "sites": [["K", "3a", 0.4463, 0, "2/3"], ["K", "3b", 0.3578, 0, "1/6"], ["Cr", "6c", 0.0122, 0.4308, 0.5933], ["H", "3a", 0.062, 0, "2/3"], ["As", "3b", 0.8698, 0, "1/6"], ["O", "6c", 0.0482, 0.9591, 0.5853], ["O", "6c", 0.0958, 0.5895, 0.1513], ["O", "6c", 0.1407, 0.6109, 0.6647], ["O", "6c", 0.149, 0.3859, 0.0169], ["O", "6c", 0.1844, 0.3663, 0.5356]], "relaxed_in": "r²SCAN", "starting_structure": "a calculated one from the Materials Project"}, "values": {"r²SCAN_gap_without_the_coupling_eV": 3.12, "r²SCAN_gap_with_the_coupling_eV": 3.12, "valence_top_at": "A", "conduction_bottom_at": "Γ", "valence_spin_splitting_meV": 0, "valence_spin_splitting_coefficient_α_eV_Å": "under 0.05", "conduction_spin_splitting_meV": 0, "conduction_spin_splitting_coefficient_α_eV_Å": "under 0.05"}, "ground_state": {"method": "r²SCAN", "program": "dft", "energy_above_hull_meV_per_atom": 13, "magnetic_order": "none"}, "notes_on_the_results": {"notes": ["Without the coupling, neither edge is a threefold level that lies clear of the other bands, so no split-off energy is given.", "Spins at the valence edge: the band's two branches lie within 1 meV of each other. Near A they have no splitting that is linear in k, or one with a coefficient under 0.05 eV Å.", "Spins at the conduction edge: the band's two branches lie within 1 meV of each other. Near Γ they have no splitting that is linear in k, or one with a coefficient under 0.05 eV Å. The fit gives about 0.013, which is too small to be resolved here.", "The remaining notes are on the crystal's structure and ground state.", "Another structure of this formula, a measured one (COD 2014585) in space group P3_1, lies 5 meV per atom below the crystal."]}, "run_times": {"this_property": ["r²SCAN+SOC single point with band energies (48 atoms, 18 k-points, with a search for the band edges over many further k-points): 2.1 min on 16 vCPUs (AMD EPYC)."]}}